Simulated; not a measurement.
{"formula": "Y2MgPd2", "space_group": "P4/mbm", "property": "orbital make-up of the electronic states", "method": {"name": "r²SCAN, with Löwdin's projections of the states", "program": "our DFT code", "known_error": "In our tests on 61 crystals, our DFT code and VASP agreed within 0.05 eV on a centre and 1 point on a share nine times in ten, but another choice of orbitals often changes a share by 10 to 60% of itself, and typically moves a centre by 0.1 eV, or by 0.3 for an early metal's d and 0.7 for a metal's p."}, "notes": ["Our DFT code projects the states on free atoms' orbitals, made orthogonal by Löwdin's method, and our own script averages over energy, so counts and shares are approximate.", "A shell's centre is the mean energy of the middle 80% of its filled states, over all its element's atoms, and its marks are the means around their 10% and 90% points. Its count includes its share of the bonds, so a formally empty shell has one too.", "Energies are from the Fermi level, and states are counted down to −12 eV, or −17 for Y 4d. A shell may have gaps between its marks, so its centre is a mean and needn't be a level. Weight in a distant band can pull a mark far out, and the centre too.", "Densities of states are of both spins, and are converged to about 5%, except beside narrow peaks and in dips. Those at the Fermi level are averaged over about 0.1 eV, so beside a steep edge they take in its tail.", "The rest of the states lies in shells that aren't named, such as most elements' outer s, or in no orbital, as between the atoms. Most metals' empty p shells aren't projected on, so their neighbours' counts and shares take in part of that weight.", "The d shell of Y is wide enough to take in part of the neighbours' states, so its weight in the filled states and at the Fermi level can be too high."], "values": {"filled_shells": {"Y 4d": {"electrons_per_atom": 2.1, "centre_eV": -2.25, "lower_mark_eV": -4.3, "upper_mark_eV": -0.3}, "Pd 4d": {"electrons_per_atom": 9.4, "centre_eV": -3.49, "lower_mark_eV": -4.3, "upper_mark_eV": -2.6}}, "states_at_the_fermi_level_per_eV_per_atom": 0.71, "mean_states_per_eV_per_atom_in_ranges_from_the_fermi_level": {"−1.5 to 0 eV": 0.46, "−0.3 to 0 eV": 0.54, "0 to 0.3 eV": 0.85, "0 to 1.5 eV": 0.69}, "shares_at_the_fermi_level_percent": {"Y 4d": 65, "Pd 4d": 7, "the rest": 28}, "states_at_the_fermi_level_per_eV_per_atom_of_its_element": {"Y 4d": 1.14, "Pd 4d": 0.12}}, "structure": {"cell": {"a": 7.67, "c": 3.784}, "sites": [["Y", "4g", 0.1694, 0.6694, 0], ["Mg", "2b", 0, 0, 0.5], ["Pd", "4h", 0.3687, 0.8687, 0.5]], "relaxed_in": "r²SCAN", "starting_structure": "a calculated one from the Materials Project"}, "ground_state": {"method": "r²SCAN", "program": "our DFT code", "energy_above_hull_meV_per_atom": 2, "magnetic_order": "none"}, "notes_on_the_results": {"notes": ["Within 1.5 eV of the Fermi level the density of states, per eV and atom and averaged over about 0.1 eV, is highest (0.94) at +0.55 eV. It stays above half of that from −0.33 to +1.03 eV. Within 1.5 eV of the Fermi level it is lowest (0.38) at −0.95 eV."]}, "run_times": {"this_property": ["Our DFT code, r²SCAN single point with density of states (10 atoms, 225 k-points, 1,377-point k-mesh for the density of states): 13 s on 16 vCPUs (AMD EPYC)."]}}